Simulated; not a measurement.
{"material": "Re(0001) on MoN(10−10) (δ-MoN structure)", "family": "metal films on conducting carbides and nitrides", "design": {"metal": "Re(0001)", "substrate": "MoN(10-10)"}, "interface": "Re(0001) on MoN(10−10) (δ-MoN structure)", "metal_structure": "hcp", "model": "A clean film on a clean face, at 0 K. It is strained to a common cell with at least six of its atoms to a layer, and never to a smaller one or a multiple of that, even where the two lattices match, so it usually meets the face at many different sites. The work of adhesion is the work to part them, or twice the metal's surface energy if that is less. The contact angle follows from it by the Young–Dupré equation.", "method": "r²SCAN+rVV10 with PAW at 450 eV, in the DFT code. The learned potential PET-MAD searched for the face's reconstruction and the film's placing, and DFT relaxed the lowest that it found, with the ceramic's lower half held and the film's outer layers rigid. There is no dipole correction. Each material's crystal and surface energy, and an insulator's band edges, were calculated once beforehand, and aren't among this design's timed runs.", "check_against_measurements": {"summary": "The work of adhesion was compared with published wetting, mostly read at second hand (Samsonov 1980, Xiao 1996, Nicholas 1998, Frage 2002, and others). Nearly all is of liquid drops, whose works were divided by 0.78, the median ratio of the liquids' measured tensions to the calculated surface energies. Only six pairs on these crystals were scored, too few for a verdict. Changes between Ag, Cu, Co and Ni on TiN were 0.89 J/m² off, against 1.68 for predicting none. The one change of substrate was 2.7 J/m² off, against a single doubtful angle for Co on ZrN, so the least change is supported only for a change of metal. On TiN and TiC, Ag, Cu, Co and Sn came out 0.5 to 1.2 J/m² too high. Pairs that reacted in the laboratory or were disputed were left out, though some are allowed here, such as Co on TiC. The angle was not scored, and the height is unchecked. Those six are all on the rock salt structure. Two that were found later, Cu on Mo₂C and Ag on Ti₂SnC, were missed by 0.1 and 0.2 J/m². The second was calculated to wet fully, so its value is just twice silver's surface energy. The other structures are unchecked, as are films of Sb, Bi and compounds.", "properties": {"work of adhesion": {"bar": "missed, with an error in a change of 1.30 J/m² where at most 0.45 was allowed, on 4 independent changes where 8 were needed", "least_change_taken_as_resolved": "1.5 J/m²"}}}, "known_limit": "The work to part is the strained film's, while the metal's surface energy is the unstrained one. The contact angle, the cap on the work of adhesion and any interface energy therefore mix the two, and may be biased where the strain changes the film's area by over 5%, as it does in this cell. The size of that bias wasn't calculated.", "work_of_adhesion_J_per_m2": 3.77, "work_to_part_J_per_m2": 3.77, "work_to_part_before_sides_relax_J_per_m2": 4.63, "work_to_part_by_PET_MAD_J_per_m2": 3.21, "given_back_as_sides_relax_J_per_m2": {"film": 0.4, "ceramic": 0.46}, "contact_angle_degrees": 80, "metal_surface_energy_J_per_m2": 3.21, "ceramic_surface_energy_mean_of_both_faces_J_per_m2": 2.47, "first_layer_above_highest_ceramic_atom_angstrom": 1.63, "first_layer_to_nearest_ceramic_atom": {"Re–N": {"least_angstrom": 2.0, "mean_angstrom": 2.14, "film_atoms": 14, "film_atoms_near_the_least": 13, "near_means_within_angstrom": 0.35}, "Re–Mo": {"least_angstrom": 2.74, "mean_angstrom": 2.86, "film_atoms": 14, "film_atoms_near_the_least": 12, "near_means_within_angstrom": 0.35}}, "in_the_top_angstrom_of_a_cell_of_the_bare_face": "3 N and 4 Mo", "area_angstrom2": 96.7, "film_principal_strains": [0.069, -0.0156], "angle_as_laid_between_film_shortest_in_plane_bond_and_face_shortest_repeat_degrees": 0.0, "k_mesh": [5, 2, 1], "crystals": ["MoN is indexed in P63mc, with a = 5.723 Å, c = 5.630 Å, as DFT relaxed it. It started from the Crystallography Open Database's entry 1532798, which PET-MAD relaxed first."], "structure_relaxed_by_PET_MAD": {"cell_angstrom": [[0.0, 5.63, 0.0], [-17.17, 0.0, 0.0], [0.0, 0.0, 28.178]], "elements": ["N", "N", "N", "N", "N", "N", "Mo", "Mo", "Mo", "Mo", "Mo", "Mo", "Mo", "Mo", "Mo", "Mo", "Mo", "Mo", "N", "N", "N", "N", "N", "N", "N", "N", "N", "N", "N", "N", "Mo", "Mo", "Mo", "Mo", "Mo", "Mo", "Mo", "Mo", "Mo", "Mo", "Mo", "Mo", "N", "N", "N", "N", "N", "N", "N", "N", "N", "N", "N", "N", "Mo", "Mo", "Mo", "Mo", "Mo", "Mo", "Mo", "Mo", "Mo", "Mo", "Mo", "Mo", "N", "N", "N", "N", "N", "N", "N", "N", "N", "N", "N", "N", "Mo", "Mo", "Mo", "Mo", "Mo", "Mo", "Mo", "Mo", "Mo", "Mo", "Mo", "Mo", "N", "N", "N", "N", "N", "N", "Re", "Re", "Re", "Re", "Re", "Re", "Re", "Re", "Re", "Re", "Re", "Re", "Re", "Re", "Re", "Re", "Re", "Re", "Re", "Re", "Re", "Re", "Re", "Re", "Re", "Re", "Re", "Re", "Re", "Re", "Re", "Re", "Re", "Re", "Re", "Re", "Re", "Re", "Re", "Re", "Re", "Re", "Re", "Re", "Re", "Re", "Re", "Re", "Re", "Re", "Re", "Re", "Re", "Re", "Re", "Re"], "positions_angstrom": [[-4.288, 4.186, 5.59], [-10.011, 4.186, 5.59], [-15.734, 4.186, 5.59], [-1.424, 4.196, 5.5], [-7.148, 4.196, 5.5], [-12.871, 4.196, 5.5], [-2.812, 2.825, 6.243], [-8.536, 2.825, 6.243], [-14.259, 2.825, 6.243], [-0.028, 5.572, 6.238], [-5.752, 5.572, 6.238], [-11.475, 5.572, 6.238], [-0.038, 2.823, 6.262], [-5.762, 2.823, 6.262], [-11.485, 2.823, 6.262], [-2.816, 5.578, 6.24], [-8.539, 5.578, 6.24], [-14.262, 5.578, 6.24], [-1.422, 1.383, 5.604], [-7.145, 1.383, 5.604], [-12.868, 1.383, 5.604], [-4.288, 1.391, 6.772], [-10.011, 1.391, 6.772], [-15.735, 1.391, 6.772], [-0.004, 4.248, 7.83], [-5.728, 4.248, 7.83], [-11.451, 4.248, 7.83], [-2.849, 4.162, 7.829], [-8.572, 4.162, 7.829], [-14.296, 4.162, 7.829], [-4.236, 0.009, 8.526], [-9.959, 0.009, 8.526], [-15.682, 0.009, 8.526], [-1.493, 0.021, 8.553], [-7.216, 0.021, 8.553], [-12.94, 0.021, 8.553], [-4.334, 2.782, 8.55], [-10.057, 2.782, 8.55], [-15.781, 2.782, 8.55], [-1.375, 2.792, 8.59], [-7.099, 2.792, 8.59], [-12.822, 2.792, 8.59], [0.0, 1.276, 9.42], [-5.723, 1.276, 9.42], [-11.447, 1.276, 9.42], [-2.862, 1.454, 9.421], [-8.585, 1.454, 9.421], [-14.309, 1.454, 9.421], [-1.429, 4.267, 10.263], [-7.132, 4.258, 10.3], [-12.87, 4.257, 10.262], [-4.292, 4.158, 10.285], [-10.005, 4.146, 10.246], [-15.726, 4.152, 10.238], [-17.228, 2.785, 11.032], [-5.79, 2.801, 11.158], [-11.521, 2.775, 11.058], [-2.957, 5.617, 11.199], [-8.668, 5.606, 11.159], [-14.389, 5.607, 11.138], [-2.769, 2.812, 11.17], [-8.486, 2.799, 11.189], [-14.223, 2.806, 11.156], [-5.614, 5.576, 11.198], [-11.361, 5.554, 11.096], [0.104, 5.569, 11.086], [-4.287, 1.456, 12.024], [-10.024, 1.444, 11.894], [-15.727, 1.442, 11.898], [-1.409, 1.33, 11.873], [-7.144, 1.326, 11.963], [-12.878, 1.333, 11.9], [-2.868, 4.207, 12.774], [-8.58, 4.214, 12.758], [-14.309, 4.213, 12.715], [0.047, 4.224, 14.027], [-5.725, 4.216, 14.446], [-11.508, 4.199, 14.074], [-1.38, -0.032, 13.455], [-7.12, -0.093, 13.573], [-12.895, -0.017, 13.526], [-4.242, 0.007, 13.681], [-10.089, -0.03, 13.448], [-15.718, 0.011, 13.505], [-1.354, 2.817, 13.416], [-7.126, 2.832, 13.563], [-12.893, 2.782, 13.491], [-4.252, 2.845, 13.716], [-10.066, 2.834, 13.468], [-15.723, 2.808, 13.522], [-2.648, 1.443, 14.356], [-8.72, 1.379, 14.383], [-14.307, 1.404, 14.337], [0.027, 1.404, 14.131], [-5.72, 1.398, 14.443], [-11.484, 1.386, 14.163], [-4.521, 4.353, 16.207], [-4.622, 7.204, 16.23], [-7.245, 6.901, 15.95], [-9.458, 5.423, 16.195], [-7.23, 9.726, 16.02], [-9.464, 8.282, 16.189], [-11.875, 6.915, 16.147], [-14.388, 5.653, 16.042], [-11.95, 9.761, 16.072], [-14.369, 8.43, 16.028], [-16.879, 7.123, 16.135], [-19.473, 5.783, 16.037], [-16.836, 9.928, 16.043], [-19.434, 8.609, 16.026], [-3.619, 5.892, 18.272], [-3.617, 8.723, 18.288], [-6.261, 8.185, 18.119], [-8.654, 6.794, 18.296], [-6.259, 5.402, 18.116], [-8.667, 9.607, 18.3], [-11.142, 8.32, 18.237], [-13.592, 7.025, 18.226], [-11.138, 5.48, 18.241], [-13.584, 9.842, 18.23], [-16.01, 8.569, 18.19], [-18.458, 7.295, 18.183], [-16.011, 5.735, 18.197], [-18.434, 10.1, 18.162], [-4.607, 4.857, 20.453], [-4.607, 7.672, 20.453], [-7.06, 6.466, 20.453], [-9.513, 5.26, 20.453], [-7.06, 9.281, 20.453], [-9.513, 8.074, 20.453], [-11.966, 6.868, 20.453], [-14.419, 5.662, 20.453], [-11.966, 9.683, 20.453], [-14.419, 8.477, 20.453], [-16.872, 7.27, 20.453], [-19.324, 6.064, 20.453], [-16.872, 10.085, 20.453], [-19.324, 8.879, 20.453], [-3.79, 6.198, 22.678], [-3.79, 9.013, 22.678], [-6.242, 7.806, 22.678], [-8.695, 6.6, 22.678], [-6.242, 4.992, 22.678], [-8.695, 9.415, 22.678], [-11.148, 8.208, 22.678], [-13.601, 7.002, 22.678], [-11.148, 5.394, 22.678], [-13.601, 9.817, 22.678], [-16.054, 8.611, 22.678], [-18.507, 7.404, 22.678], [-16.054, 5.796, 22.678], [-18.507, 10.219, 22.678]]}, "structure_relaxed_by_DFT": {"cell_angstrom": [[0.0, 5.63, 0.0], [-17.17, 0.0, 0.0], [0.0, 0.0, 28.178]], "elements": ["N", "N", "N", "N", "N", "N", "Mo", "Mo", "Mo", "Mo", "Mo", "Mo", "Mo", "Mo", "Mo", "Mo", "Mo", "Mo", "N", "N", "N", "N", "N", "N", "N", "N", "N", "N", "N", "N", "Mo", "Mo", "Mo", "Mo", "Mo", "Mo", "Mo", "Mo", "Mo", "Mo", "Mo", "Mo", "N", "N", "N", "N", "N", "N", "N", "N", "N", "N", "N", "N", "Mo", "Mo", "Mo", "Mo", "Mo", "Mo", "Mo", "Mo", "Mo", "Mo", "Mo", "Mo", "N", "N", "N", "N", "N", "N", "N", "N", "N", "N", "N", "N", "Mo", "Mo", "Mo", "Mo", "Mo", "Mo", "Mo", "Mo", "Mo", "Mo", "Mo", "Mo", "N", "N", "N", "N", "N", "N", "Re", "Re", "Re", "Re", "Re", "Re", "Re", "Re", "Re", "Re", "Re", "Re", "Re", "Re", "Re", "Re", "Re", "Re", "Re", "Re", "Re", "Re", "Re", "Re", "Re", "Re", "Re", "Re", "Re", "Re", "Re", "Re", "Re", "Re", "Re", "Re", "Re", "Re", "Re", "Re", "Re", "Re", "Re", "Re", "Re", "Re", "Re", "Re", "Re", "Re", "Re", "Re", "Re", "Re", "Re", "Re"], "positions_angstrom": [[-4.288, 4.186, 5.59], [-10.011, 4.186, 5.59], [-15.734, 4.186, 5.59], [-1.424, 4.196, 5.5], [-7.148, 4.196, 5.5], [-12.871, 4.196, 5.5], [-2.812, 2.825, 6.243], [-8.536, 2.825, 6.243], [-14.259, 2.825, 6.243], [-0.028, 5.572, 6.238], [-5.752, 5.572, 6.238], [-11.475, 5.572, 6.238], [-0.038, 2.823, 6.262], [-5.762, 2.823, 6.262], [-11.485, 2.823, 6.262], [-2.816, 5.578, 6.24], [-8.539, 5.578, 6.24], [-14.262, 5.578, 6.24], [-1.422, 1.383, 5.604], [-7.145, 1.383, 5.604], [-12.868, 1.383, 5.604], [-4.288, 1.391, 6.772], [-10.011, 1.391, 6.772], [-15.735, 1.391, 6.772], [-0.004, 4.248, 7.83], [-5.728, 4.248, 7.83], [-11.451, 4.248, 7.83], [-2.849, 4.162, 7.829], [-8.572, 4.162, 7.829], [-14.296, 4.162, 7.829], [-4.236, 0.009, 8.526], [-9.959, 0.009, 8.526], [-15.682, 0.009, 8.526], [-1.493, 0.021, 8.553], [-7.216, 0.021, 8.553], [-12.94, 0.021, 8.553], [-4.334, 2.782, 8.55], [-10.057, 2.782, 8.55], [-15.781, 2.782, 8.55], [-1.375, 2.792, 8.59], [-7.099, 2.792, 8.59], [-12.822, 2.792, 8.59], [0.0, 1.276, 9.42], [-5.723, 1.276, 9.42], [-11.447, 1.276, 9.42], [-2.862, 1.454, 9.421], [-8.585, 1.454, 9.421], [-14.309, 1.454, 9.421], [-1.421, 4.274, 10.247], [-7.121, 4.265, 10.286], [-12.857, 4.264, 10.254], [-4.296, 4.18, 10.263], [-10.006, 4.169, 10.225], [-15.726, 4.17, 10.219], [-17.221, 2.79, 10.992], [-5.795, 2.798, 11.121], [-11.532, 2.776, 11.014], [-2.947, 5.636, 11.154], [-8.642, 5.62, 11.118], [-14.377, 5.625, 11.092], [-2.769, 2.823, 11.085], [-8.485, 2.796, 11.103], [-14.221, 2.815, 11.068], [-5.618, 5.592, 11.182], [-11.36, 5.567, 11.088], [0.105, 5.587, 11.064], [-4.266, 1.474, 11.972], [-10.013, 1.45, 11.865], [-15.715, 1.459, 11.869], [-1.404, 1.358, 11.838], [-7.167, 1.336, 11.942], [-12.882, 1.347, 11.858], [-2.883, 4.217, 12.729], [-8.589, 4.223, 12.727], [-14.332, 4.219, 12.665], [0.028, 4.248, 13.999], [-5.711, 4.203, 14.401], [-11.555, 4.21, 14.013], [-1.387, 0.011, 13.388], [-7.117, -0.11, 13.543], [-12.914, 0.012, 13.466], [-4.243, 0.023, 13.663], [-10.12, -0.005, 13.44], [-15.741, 0.03, 13.478], [-1.373, 2.854, 13.348], [-7.119, 2.863, 13.52], [-12.916, 2.81, 13.414], [-4.242, 2.824, 13.708], [-10.097, 2.879, 13.401], [-15.751, 2.818, 13.516], [-2.624, 1.482, 14.353], [-8.704, 1.474, 14.332], [-14.291, 1.427, 14.316], [0.001, 1.423, 14.098], [-5.714, 1.39, 14.398], [-11.501, 1.406, 14.102], [-4.509, 4.358, 16.171], [-4.627, 7.221, 16.196], [-7.228, 6.918, 15.896], [-9.384, 5.413, 16.099], [-7.182, 9.72, 15.964], [-9.435, 8.293, 16.056], [-11.792, 6.913, 16.086], [-14.374, 5.653, 15.971], [-11.885, 9.768, 16.002], [-14.353, 8.463, 15.969], [-16.832, 7.128, 16.067], [-19.46, 5.776, 15.967], [-16.782, 9.943, 15.98], [-19.405, 8.595, 15.948], [-3.552, 5.9, 18.204], [-3.553, 8.723, 18.206], [-6.201, 8.192, 18.069], [-8.656, 6.856, 18.163], [-6.192, 5.435, 18.061], [-8.645, 9.658, 18.192], [-11.106, 8.358, 18.148], [-13.546, 7.062, 18.1], [-11.096, 5.524, 18.156], [-13.532, 9.881, 18.119], [-15.96, 8.58, 18.109], [-18.369, 7.282, 18.1], [-15.965, 5.758, 18.122], [-18.357, 10.089, 18.079], [-4.562, 4.846, 20.364], [-4.562, 7.661, 20.364], [-7.015, 6.454, 20.364], [-9.468, 5.248, 20.364], [-7.015, 9.269, 20.364], [-9.468, 8.063, 20.364], [-11.921, 6.856, 20.364], [-14.374, 5.65, 20.364], [-11.921, 9.671, 20.364], [-14.374, 8.465, 20.364], [-16.827, 7.259, 20.364], [-19.28, 6.052, 20.364], [-16.827, 10.074, 20.364], [-19.28, 8.867, 20.364], [-3.745, 6.186, 22.589], [-3.745, 9.001, 22.589], [-6.198, 7.795, 22.589], [-8.651, 6.588, 22.589], [-6.198, 4.98, 22.589], [-8.651, 9.403, 22.589], [-11.104, 8.197, 22.589], [-13.556, 6.99, 22.589], [-11.104, 5.382, 22.589], [-13.556, 9.805, 22.589], [-16.009, 8.599, 22.589], [-18.462, 7.393, 22.589], [-16.009, 5.784, 22.589], [-18.462, 10.208, 22.589]]}, "notes_on_the_results": {"warnings": ["The ceramic's top, from which the height is taken, is at its highest N, and 0.22 Å above the bare face's. Of the atoms in its outer 1 Å, 5 of 9 N have risen by 0.22 to 0.34 Å and 4 of 12 Mo have risen by 0.11 to 0.29 Å. The rest have kept their heights within 0.1 Å."]}, "run_times": ["search of a film's placings with PET-MAD (152 atoms): 126 s on 16 vCPUs (Intel Xeon).", "r²SCAN+rVV10 relaxation of a slab, 5 runs (56 to 152 atoms): 61 to 891 s each on 16 vCPUs (AMD EPYC, Intel Xeon)."]}